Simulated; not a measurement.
{"title": "PH₃(g) + H* → PH₂* + H₂(g), at a surface Ge atom next to Si on H-covered Si(001)-2×1", "sort": "exchange with a surface group", "process": "epitaxy on Si from the vapour, or its doping, pretreatment or contamination", "equation": "PH₃(g) + H* → PH₂* + H₂(g)", "surface": "H-covered Si(001)-2×1: rows of dimers, eight to a cell. Each dangling bond bears H. The site is the two atoms of one dimer (Ge and Si), which each bear H. The step takes place at the first of those two atoms. In the equation, * marks a group on the surface.", "molecules": ["phosphine"], "series": [{"series": "exchange with a surface group, as the reaction changes (crystal: Si; face: (001)-2×1; cover of the other sites: H; at a surface Ge atom next to Si)", "what_changes": "the reaction", "here": "PH₃(g) + H* → PH₂* + H₂(g)"}, {"series": "exchange with a surface group, as the site's atoms change (reaction: PH₃(g) + H* → PH₂* + H₂(g); crystal: Si; face: (001)-2×1; cover of the other sites: H)", "what_changes": "the site's atoms", "here": "at a surface Ge atom next to Si"}], "method": {"slab": "The slab has 7 atomic layers, and was built at the bulk's r²SCAN+rVV10 lattice constants. Its lowest two layers are held, as is the underside's ending of H. The top's reconstruction and cover were chosen, and weren't tested against others. For this record DFT relaxed all but the 64 held atoms of the slab's 160 (GeSi₁₁₁H₄₈), in a periodic cell of 15.37 by 15.37 Å at 90° (2.36 nm²) that is 27.5 Å high.", "dft": "Plane-wave PAW DFT in our DFT code, with a cutoff of 510 eV (around which the plane waves fade out), the single k-point (0.25, 0.25), Gaussian smearing of 0.02 eV and a dipole correction. Each gas is one molecule in a box, at the same cutoff. Structures were converged on r²SCAN+rVV10's own forces, to 0.03 eV/Å unless a doubt says otherwise, by our optimiser, in which a learned potential only chooses the next point. Each energy is then a single point with a search for lower electronic states, magnetic ones included. The values in HSE06-D3(BJ), rev-vdW-DF2, RPBE and ωB97M-V are such single points on r²SCAN+rVV10's structures, and not those methods' own minima or saddles. RPBE has no dispersion term, so can put a state that dispersion binds, as it does a large adsorbed molecule, far too high.", "search": "Paths were searched with the potential PET-MAD (PET-MAD-S 1.6, learned from r²SCAN without spin), with D3(BJ) added. From 1 choice of reacting atoms it relaxed 112 poses with the bonds half made, tried to climb from 19 of them to saddles, and drove the bonds from 10 other starts, and found 19 paths, repeats included. 6 of the lowest paths were then tried in DFT. The record gives one that runs downhill from the gas if there is one, and otherwise the lowest, preferring those without side reactions. Each saddle has a negative curvature in DFT, and was followed down on both sides. A lower path, or another reaction altogether, may exist. Any barrier between the gas and the path's start wasn't searched for in DFT.", "clusters": "A value “on a cluster” is the slab's in ωB97M-V, plus the named method's less ωB97M-V's on H13GePSi3, which is cut from each structure around the reacting atoms, with H on its 8 cut bonds. A gas is its own cluster. Those runs are our DFT code's, all-electron and scalar-relativistic, with the functionals in x2c-TZVPPall with added diffuse functions, and with no counterpoise correction. CCSD(T) is on restricted Hartree–Fock orbitals, with a frozen core and frozen natural orbitals, in x2c-TZVPPall, and MP2 adds the step to x2c-QZVPPall with diffuse functions, without extrapolating. Whatever the cluster leaves out, such as most of a molecule's binding by dispersion, stays the hybrid's. As a test of the cut, the change from r²SCAN+rVV10 to ωB97M-V in the barrier differs by 0.07 eV between cluster and slab, or 3% of that value.", "zero_point_terms": "They are harmonic, from the vibrations of 10 atoms at and around the reacting bonds, with all the others held. Each is for r²SCAN+rVV10's own states, and needn't suit a method whose value is between others.", "warnings": "The optimiser's points go through the program's interface for dynamics, which can warn of a trajectory's energy whenever the search jumps to an unrelated structure. A real change of electronic state at a given structure shows against its single point, and is then listed as a doubt."}, "known_errors": ["This sort of step hasn't been checked against measurements. Where 17 of our saddles' energies from the gas were set against experiments, mostly for small molecules on silicon and metals, r²SCAN+rVV10 was off by 0.38 eV on average (70% of their mean size), and too low in 16. On the same structures the error was 0.30 eV (55%) in rev-vdW-DF2, 0.28 eV (51%) in RPBE.", "In 94 random steps of this kind, a second search with two to four times the tries found a path more than 0.1 eV lower, or one with no barrier, in 6, where barriers averaged 1.0 eV. Six slower ones hadn't ended, and neither search can find a mechanism that wasn't among its routes.", "On our structures, mostly of non-metals, VASP's single points repeated 133 of r²SCAN+rVV10's barriers to 0.008 eV on average (1% of their mean size), and 159 reaction energies to 0.012 eV (1%). A finer k-mesh moved such values by under 0.01 eV on average (under 1%), and by 0.17 eV at most.", "Energies are electronic ones, extrapolated to no smearing, with no zero-point, thermal or entropy terms and no spin–orbit coupling. They hold for this slab and coverage, and the slab's size wasn't varied for this case."], "reacting_bonds": {"site_and_mechanism": "the two bonds swap partners", "bonds_to_form": ["P161–Ge11", "H162–H159"], "bonds_to_break": ["P161–H162", "Ge11–H159"]}, "outcome": "One saddle was found on the path.", "values": [{"quantity": "barrier", "definition": "The energy of the saddle less that of the path's start.", "eV": {"r²SCAN+rVV10": 2.13, "CCSD(T) on a cluster": 2.57, "HSE06-D3(BJ)": 2.21, "rev-vdW-DF2": 1.96, "RPBE": 2.0, "ωB97M-V": 2.61}, "agreement": "The slab's 4 methods with dispersion span 0.65 eV, or 31% of r²SCAN+rVV10's value.", "zero_point_term_to_add_eV": {"r²SCAN+rVV10": -0.09}}, {"quantity": "saddle's energy from the gas", "definition": "The energy of the saddle less that of the reactants apart. It's negative where the saddle lies below the gas's level.", "eV": {"r²SCAN+rVV10": 1.93, "CCSD(T) on a cluster": 2.29, "HSE06-D3(BJ)": 1.9, "rev-vdW-DF2": 1.76, "RPBE": 2.22, "ωB97M-V": 2.33}, "agreement": "The slab's 4 methods with dispersion agree on the sign, and span 0.57 eV, or 30% of r²SCAN+rVV10's value. RPBE, without dispersion, has the same sign as r²SCAN+rVV10.", "zero_point_term_to_add_eV": {"r²SCAN+rVV10": -0.04}}, {"quantity": "reverse barrier", "definition": "The energy of the saddle less that of the path's end.", "eV": {"r²SCAN+rVV10": 2.26, "CCSD(T) on a cluster": 2.61, "HSE06-D3(BJ)": 2.33, "rev-vdW-DF2": 2.15, "RPBE": 2.29, "ωB97M-V": 2.61}, "agreement": "The slab's 4 methods with dispersion span 0.46 eV, or 20% of r²SCAN+rVV10's value.", "zero_point_term_to_add_eV": {"r²SCAN+rVV10": 0.0}}, {"quantity": "largest rise", "definition": "Each method's own largest rise from one state to a later one, between the reactants and the products, among the states that it calculated. In r²SCAN+rVV10 it's from the path's start to the saddle.", "eV": {"r²SCAN+rVV10": 2.13, "CCSD(T) on a cluster": 2.57, "HSE06-D3(BJ)": 2.21, "rev-vdW-DF2": 1.96, "RPBE": 2.22, "ωB97M-V": 2.61}, "agreement": "The slab's 4 methods with dispersion span 0.65 eV, or 31% of r²SCAN+rVV10's value.", "zero_point_term_to_add_eV": {"r²SCAN+rVV10": -0.09}}, {"quantity": "adsorption energy", "definition": "The energy of the path's start less that of the reactants apart. It's negative where the gas binds, before it reacts. Only places near the reacting sites were searched.", "eV": {"r²SCAN+rVV10": -0.2, "CCSD(T) on a cluster": -0.28, "HSE06-D3(BJ)": -0.31, "rev-vdW-DF2": -0.2, "RPBE": 0.21, "ωB97M-V": -0.28}, "agreement": "The slab's 4 methods with dispersion agree on the sign, and span 0.11 eV, or 55% of r²SCAN+rVV10's value. RPBE, without dispersion, has the opposite sign to r²SCAN+rVV10.", "zero_point_term_to_add_eV": {"r²SCAN+rVV10": 0.05}}, {"quantity": "reaction energy", "definition": "The energy of the products apart less that of the reactants apart. It's negative where the step releases energy. The surface after was relaxed from this path's end, and may not be in its lowest form.", "eV": {"r²SCAN+rVV10": -0.3, "CCSD(T) on a cluster": -0.28, "HSE06-D3(BJ)": -0.38, "rev-vdW-DF2": -0.36, "RPBE": -0.11, "ωB97M-V": -0.24}, "agreement": "The slab's 4 methods with dispersion agree on the sign, and span 0.14 eV, or 47% of r²SCAN+rVV10's value. RPBE, without dispersion, has the same sign as r²SCAN+rVV10.", "zero_point_term_to_add_eV": {"r²SCAN+rVV10": -0.1}}, {"quantity": "reaction energy before anything leaves", "definition": "The energy of the path's end less that of the reactants apart.", "eV": {"r²SCAN+rVV10": -0.33, "CCSD(T) on a cluster": -0.32, "HSE06-D3(BJ)": -0.43, "rev-vdW-DF2": -0.39, "RPBE": -0.08, "ωB97M-V": -0.29}, "agreement": "The slab's 4 methods with dispersion agree on the sign, and span 0.14 eV, or 42% of r²SCAN+rVV10's value. RPBE, without dispersion, has the same sign as r²SCAN+rVV10.", "zero_point_term_to_add_eV": {"r²SCAN+rVV10": -0.04}}, {"quantity": "desorption energy of what leaves", "definition": "The energy of the products apart less that of the path's end. It includes the surface's relaxation afterwards, and no barrier to it was searched for.", "eV": {"r²SCAN+rVV10": 0.02, "CCSD(T) on a cluster": 0.04, "HSE06-D3(BJ)": 0.05, "rev-vdW-DF2": 0.03, "RPBE": -0.03, "ωB97M-V": 0.04}, "agreement": "The slab's 4 methods with dispersion agree on the sign, and span 0.03 eV.", "zero_point_term_to_add_eV": {"r²SCAN+rVV10": -0.05}}], "rate_constants": {"about": "log₁₀ of rates in s⁻¹ over one saddle at one site, by harmonic transition-state theory. Each takes its method's energies, and r²SCAN+rVV10's quantum vibrations of the atoms that the zero-point terms cover, with those under 50 cm⁻¹ raised to that. The spread is that of the methods with dispersion. It isn't the whole error, since tunnelling, other paths, anharmonic motion and the other atoms' entropy are left out. None is given where a barrier is too low for the theory, or from a molecule that the method binds by under 3kT. They haven't been checked against measurements, and aren't rates of growth or etching.", "tables": [{"of": "From the gas over the saddle. It's for a free site and an ideal gas at 1 Torr, and holds while adsorbed molecules mostly desorb again. None is given where they would mostly fill the site.", "rates": [{"celsius": 400, "log10_per_second": {"r²SCAN+rVV10": -11.4, "CCSD(T) on a cluster": -14.1, "HSE06-D3(BJ)": -11.1, "rev-vdW-DF2": -10.1, "RPBE": -13.5, "ωB97M-V": -14.4}, "spread_in_decades": 4.3}, {"celsius": 600, "log10_per_second": {"r²SCAN+rVV10": -8.0, "CCSD(T) on a cluster": -10.0, "HSE06-D3(BJ)": -7.8, "rev-vdW-DF2": -7.0, "RPBE": -9.6, "ωB97M-V": -10.3}, "spread_in_decades": 3.3}, {"celsius": 800, "log10_per_second": {"r²SCAN+rVV10": -5.8, "CCSD(T) on a cluster": -7.5, "HSE06-D3(BJ)": -5.6, "rev-vdW-DF2": -5.0, "RPBE": -7.1, "ωB97M-V": -7.7}, "spread_in_decades": 2.7}, {"celsius": 1000, "log10_per_second": {"r²SCAN+rVV10": -4.3, "CCSD(T) on a cluster": -5.7, "HSE06-D3(BJ)": -4.1, "rev-vdW-DF2": -3.6, "RPBE": -5.4, "ωB97M-V": -5.8}, "spread_in_decades": 2.2}]}, {"of": "From the path's start over the saddle. The molecule can desorb instead, so this doesn't rank gases by how readily they react.", "rates": [{"celsius": 400, "log10_per_second": {"r²SCAN+rVV10": null, "CCSD(T) on a cluster": -6.4, "HSE06-D3(BJ)": -3.7, "rev-vdW-DF2": null, "RPBE": null, "ωB97M-V": -6.7}}, {"celsius": 600, "log10_per_second": {"r²SCAN+rVV10": null, "CCSD(T) on a cluster": -2.1, "HSE06-D3(BJ)": -0.1, "rev-vdW-DF2": null, "RPBE": null, "ωB97M-V": -2.4}}]}]}, "states": {"about": "All of these are r²SCAN+rVV10's, unless a key names another method. An atom's number is its place in the cell, and a bonded neighbour is any atom within about 1.3 times the sum of the covalent radii, which at a saddle can be a mere contact. Energies count from the surface before the step, with any arriving gas far away. An imaginary wavenumber is from DFT's curvature along a direction that the optimiser's model gave, so its size is a lower limit. Stiff vibrations are the harmonic ones above 1300 cm⁻¹, of the atoms around the reacting bonds alone. Bader's charges are left out where their basins were doubtful, and on a slab with covalent bonds between like atoms, where their signs can mislead. Löwdin's are on another scale, and are too positive by the electrons that their orbitals miss, as their mean shows. A slab's gap and edges are those of the whole thin slab at its k-points, surface states and underside included, so they aren't the material's own. Those points omit Γ, so they can overstate even the slab's gap, and serve only to compare states. Where a molecule has no bound empty level, its LUMO is a state of its box. The dipole is the whole cell's, and is positive where its positive end is on top.", "in_order": [{"state": "the surface before the step", "is": "a minimum", "lengths_Å": {"Ge11–H159": 1.54}, "stiff_vibrations_per_cm": [2064, 2160], "bonded_neighbours_Å": {"Ge11": "H159 1.54, Si23 2.39, Si27 2.39, Si12 2.45", "H159": "Ge11 1.54"}, "loewdin_charges_e": {"Ge11": 0.03, "H159": -0.01, "mean of all atoms": 0.04}, "gap_eV": {"r²SCAN+rVV10": 1.98, "HSE06-D3(BJ)": 2.44}, "band_edges_from_the_vacuum_eV": {"r²SCAN+rVV10": {"highest_filled": -5.37, "lowest_empty": -3.39}, "HSE06-D3(BJ)": {"highest_filled": -5.62, "lowest_empty": -3.18}}, "dipole_e_Å": 0.21}, {"state": "the arriving gas", "is": "a molecule of PH₃", "lengths_Å": {"P161–H162": 1.42}, "stiff_vibrations_per_cm": [2395, 2403, 2405], "bonded_neighbours_Å": {"P161": "H162 1.42, H163 1.42, H164 1.42", "H162": "P161 1.42"}, "loewdin_charges_e": {"P161": 0.06, "H162": 0.04, "mean of all atoms": 0.05}, "homo_lumo_gap_eV": {"r²SCAN+rVV10": 6.77, "HSE06-D3(BJ)": 6.92}}, {"state": "the path's start", "is": "a minimum", "energy_eV": -0.2, "lengths_Å": {"P161–Ge11": 3.86, "H162–H159": 2.62, "P161–H162": 1.42, "Ge11–H159": 1.54}, "stiff_vibrations_per_cm": [2069, 2158, 2389, 2398, 2408], "bonded_neighbours_Å": {"Ge11": "H159 1.54, Si23 2.39, Si27 2.39, Si12 2.44", "H159": "Ge11 1.54", "P161": "H162 1.42, H164 1.42, H163 1.42", "H162": "P161 1.42"}, "loewdin_charges_e": {"Ge11": 0.03, "H159": -0.03, "P161": 0.06, "H162": 0.04, "mean of all atoms": 0.04}, "gap_eV": {"r²SCAN+rVV10": 1.98, "HSE06-D3(BJ)": 2.44}, "dipole_e_Å": 0.3}, {"state": "the saddle", "is": "a saddle", "energy_eV": 1.93, "lengths_Å": {"P161–Ge11": 2.78, "H162–H159": 0.98, "P161–H162": 1.69, "Ge11–H159": 1.88}, "angles_deg": {"H162–P161–Ge11": 65, "H159–Ge11–P161": 53, "P161–H162–H159": 112, "Ge11–H159–H162": 127}, "imaginary_wavenumber_per_cm": 1129, "stiff_vibrations_per_cm": [1336, 1683, 2158, 2180, 2407], "bonded_neighbours_Å": {"Ge11": "H159 1.88, Si23 2.39, Si27 2.40, Si12 2.47, P161 2.78", "H159": "H162 0.98, Ge11 1.88", "P161": "H164 1.42, H163 1.45, H162 1.69, Ge11 2.78", "H162": "H159 0.98, P161 1.69"}, "loewdin_charges_e": {"Ge11": 0.05, "H159": -0.04, "P161": 0.02, "H162": 0.09, "mean of all atoms": 0.04}, "gap_eV": {"r²SCAN+rVV10": 1.86, "HSE06-D3(BJ)": 2.35}, "dipole_e_Å": 0.21}, {"state": "the path's end", "is": "a minimum", "energy_eV": -0.33, "lengths_Å": {"P161–Ge11": 2.34, "H162–H159": 0.74, "P161–H162": 3.15, "Ge11–H159": 4.33}, "stiff_vibrations_per_cm": [2160, 2363, 2375, 4397], "bonded_neighbours_Å": {"Ge11": "P161 2.34, Si27 2.40, Si23 2.40, Si12 2.45", "H159": "H162 0.74", "P161": "H164 1.42, H163 1.42, Ge11 2.34", "H162": "H159 0.74"}, "loewdin_charges_e": {"Ge11": 0.03, "H159": 0.03, "P161": 0.01, "H162": 0.04, "mean of all atoms": 0.04}, "gap_eV": {"r²SCAN+rVV10": 1.98, "HSE06-D3(BJ)": 2.43}, "dipole_e_Å": 0.17}, {"state": "the surface after the step", "is": "a minimum", "lengths_Å": {"P161–Ge11": 2.34}, "stiff_vibrations_per_cm": [2155, 2362, 2375], "bonded_neighbours_Å": {"Ge11": "P161 2.34, Si23 2.40, Si27 2.40, Si12 2.45", "P161": "H164 1.42, H163 1.42, Ge11 2.34"}, "loewdin_charges_e": {"Ge11": 0.03, "P161": 0.01, "mean of all atoms": 0.04}, "gap_eV": {"r²SCAN+rVV10": 1.98, "HSE06-D3(BJ)": 2.43}, "band_edges_from_the_vacuum_eV": {"r²SCAN+rVV10": {"highest_filled": -5.41, "lowest_empty": -3.43}, "HSE06-D3(BJ)": {"highest_filled": -5.66, "lowest_empty": -3.23}}, "dipole_e_Å": 0.16}, {"state": "the leaving gas", "is": "a molecule of H₂", "lengths_Å": {"H162–H159": 0.74}, "stiff_vibrations_per_cm": [4429], "bonded_neighbours_Å": {"H159": "H162 0.74", "H162": "H159 0.74"}, "loewdin_charges_e": {"H159": 0.04, "H162": 0.04, "mean of all atoms": 0.04}, "homo_lumo_gap_eV": {"r²SCAN+rVV10": 10.91, "HSE06-D3(BJ)": 11.49}}]}, "structures": {"about": "Positions in Å of the reacting groups and the atoms that hold them, with the vacuum along +z. The slab is periodic in its plane, so two bonded atoms may be printed a cell apart. The minima and saddles are r²SCAN+rVV10's.", "the path's start": "Ge11 8.43 7.68 15.02; Si12 10.87 7.68 14.98; Si23 7.80 5.74 13.76; Si27 7.79 9.63 13.79; H159 7.94 7.64 16.47; P161 5.75 9.31 17.27; H162 5.74 8.02 17.85; H163 4.73 9.81 18.12; H164 6.81 9.77 18.10", "the saddle": "Ge11 8.39 7.67 15.02; Si12 10.86 7.70 14.99; Si23 7.78 5.73 13.76; Si27 7.81 9.63 13.75; H159 8.36 6.89 16.73; P161 6.53 8.16 17.03; H162 7.62 6.92 17.37; H163 5.52 9.01 17.64; H164 7.59 8.95 17.53", "the path's end": "Ge11 8.39 7.70 15.03; Si12 10.84 7.69 14.99; Si23 7.79 5.74 13.77; Si27 7.79 9.64 13.75; H159 10.51 5.70 18.23; P161 7.55 7.64 17.21; H162 9.79 5.76 18.39; H163 6.40 8.40 16.89; H164 8.28 8.80 17.61"}, "run_times": ["relaxations with the learned potential PET-MAD and D3(BJ) (160 atoms): 20 s on 8 vCPUs (Intel Xeon).", "search for the step's paths with the learned potential PET-MAD and D3(BJ) (164 atoms): 2,323 s on 16 vCPUs (Intel Xeon).", "r²SCAN+rVV10 relaxation in our DFT code, with the learned potential PET-MAD choosing the steps, 5 runs (160 to 164 atoms): 52 to 172 s each on 16 vCPUs (AMD EPYC).", "r²SCAN+rVV10 single point in our DFT code, with a search for lower electronic states, 8 runs (160 to 164 atoms): 114 to 304 s each on 16 vCPUs (AMD EPYC).", "r²SCAN+rVV10 relaxation of a molecule in our DFT code, with the learned potential PET-MAD choosing the steps, 3 runs (2 to 4 atoms): 12 to 22 s each on 8 vCPUs (AMD EPYC).", "r²SCAN+rVV10 single point of a molecule in our DFT code, with a search for lower electronic states, 2 runs (2 to 4 atoms): 16 to 25 s each on 8 vCPUs (AMD EPYC).", "r²SCAN+rVV10 search for saddles and their ends in our DFT code, with the learned potential PET-MAD choosing the steps (164 atoms): 2,653 s on 16 vCPUs (AMD EPYC).", "rev-vdW-DF2 single point of a molecule in our DFT code, with a search for lower electronic states, 2 runs (2 to 4 atoms): 9 to 13 s each on 8 vCPUs (AMD EPYC).", "RPBE single point of a molecule in our DFT code, with a search for lower electronic states, 2 runs (2 to 4 atoms): 6 to 7 s each on 8 vCPUs (AMD EPYC, Intel Xeon).", "HSE06-D3(BJ) single point of a molecule in our DFT code, with a search for lower electronic states, 2 runs (2 to 4 atoms): 10 to 11 s each on 8 vCPUs (AMD EPYC, Intel Xeon).", "ωB97M-V single point of a molecule in our DFT code, with a search for lower electronic states, 2 runs (2 to 4 atoms): 29 to 39 s each on 8 vCPUs (AMD EPYC, Intel Xeon).", "rev-vdW-DF2 single point in our DFT code, with a search for lower electronic states (160 atoms): 94 s on 16 vCPUs (AMD EPYC).", "RPBE single point in our DFT code, with a search for lower electronic states (160 atoms): 91 s on 16 vCPUs (AMD EPYC).", "HSE06-D3(BJ) single point in our DFT code, with a search for lower electronic states (160 atoms): 21 s on one H200.", "ωB97M-V single point in our DFT code, with a search for lower electronic states (160 atoms): 73 s on one H200.", "rev-vdW-DF2 single points on 4 structures in our DFT code, with a search for lower electronic states (164 atoms): 371 s on 16 vCPUs (AMD EPYC).", "RPBE single points on 4 structures in our DFT code, with a search for lower electronic states (164 atoms): 248 s on 16 vCPUs (AMD EPYC).", "HSE06-D3(BJ) single points on 4 structures in our DFT code, with a search for lower electronic states (164 atoms): 81 s on one H200.", "ωB97M-V single points on 4 structures in our DFT code, with a search for lower electronic states (164 atoms): 281 s on one H200.", "r²SCAN+rVV10 force constants by finite differences in our DFT code, 5 runs (160 to 164 atoms): 641 to 1,085 s each on 16 vCPUs (AMD EPYC).", "r²SCAN+rVV10 force constants by finite differences in our DFT code, 2 runs (2 to 4 atoms): 31 to 36 s each on 8 vCPUs (AMD EPYC).", "single points of a molecule or a capped cluster in HSE06-D3(BJ), ωB97M-V, r²SCAN+rVV10, in a triple-zeta basis, in our DFT code, 7 runs (2 to 18 atoms): 3 to 16 s each on 8 vCPUs (AMD EPYC, Intel Xeon).", "CCSD(T) of a molecule or a capped cluster in a triple-zeta basis, with MP2 in a quadruple-zeta one, in our DFT code, 3 runs (2 to 14 atoms): 3 to 48 s each on 8 vCPUs (AMD EPYC, Intel Xeon).", "CCSD(T) of a molecule or a capped cluster in a triple-zeta basis, with MP2 in a quadruple-zeta one, in our DFT code, 4 runs (16 to 18 atoms): 45 to 69 s each on 16 vCPUs (AMD EPYC)."]}